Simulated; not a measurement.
{"material": "amorphous Si₅₀B₄₅Li₅ oxide", "nominal_atomic_percent": {"B": 16.67, "Li": 1.85, "O": 62.96, "Si": 18.52}, "how_its_cells_were_made": "The learned potential PET-MAD-S 1.6 cooled 6 melts of about 98 atoms (starting temperature 4300 to 4500 K) at 120 K/ps, with its pressure corrected to DFT's, to 45% of their starting temperature, and then to 300 K in a few ps. VASP, in r²SCAN+rVV10 without spin, then relaxed each glass's atoms and volume at 0 K. Springs kept the hot anions from pairing. So fast a quench leaves more disorder than a real glass has, and the composition may really crystallise or unmix.", "cells": 6, "density": {"method": "The volume that VASP's r²SCAN+rVV10 gave after the learned potential's quench.", "known_error": "It was 4% from the measured density (root mean square) in 45 oxide glasses and dense films.", "caution": "Some of these results are doubtful; see the notes after them.", "g_per_cm3": 2.12, "notes_on_the_results": {"caution": ["In cell 1, 8.7% of the volume lies over 2.2 Å from any atom, where another cell of this glass has 3%. Such holes can put the density, the conductivity and the dielectric constants far under a dense film's."]}}, "thermal_conductivity": {"method": "Calculated by the harmonic theory of Allen and Feldman, in r²SCAN+rVV10 without spin, by our plane-wave PAW DFT code. That relaxed each cell's atoms again at its volume, to 0.003 eV/Å, and found its force constants by perturbation theory, at 500 eV and Γ. They were interpolated to 4×4×4 wavevectors, with the long-ranged forces of the Born charges. A mode's diffusivity sums its couplings to the others by the heat flux, and we gave that sum's delta function a Gaussian's standard deviation of 1.7 to 1.8 meV, which is four spacings of the lower half of the modes. The modes have Bose–Einstein statistics, and the structure is frozen at every temperature. Anharmonicity, the long free paths of sound waves, any electrons' heat and a film's interfaces are left out.", "known_error": "It usually reads low, and it failed its check on films. For about 55 bulk oxide glasses at room temperature, it gave a median 0.8 of the measured value, and 0.65 to 1.1 for eight in ten. About a quarter of those were measured as diffusivities, which we multiplied by our own heat capacities. For 19 oxide and nitride films the median was 0.8 too, but that range was 0.5 to 1.6, and it predicted the changes between one laboratory's films no better than assuming none. In–Zn and In–Ga–Zn oxides read 0.45 to 0.75, and no oxide of Hf or Zr could be checked. Other temperatures are nearly unchecked, and the cold values can be much lower still, as Si₃N₄'s was at 100 K.", "numerical_tests": "In tests on three to fourteen oxide cells each, other k-points, a higher cutoff or HSE06 moved the value at 300 K by under 2%. Twice the atoms moved Al₂O₃'s by 2%, and SiO₂'s by −1 ± 8%. VASP's force constants, with our own sum, agreed within 3% in two cells.", "at_300_k_w_per_m_k": 0.766, "its_standard_error_over_the_cells": 0.03, "by_cell_at_300_k_w_per_m_k": {"1": 0.7, "2": 0.777, "3": 0.699, "4": 0.848, "5": 0.834, "6": 0.74}, "thermal_diffusivity_at_300_k_mm2_per_s": 0.449, "by_temperature_w_per_m_k": {"100 K": 0.381, "150 K": 0.522, "200 K": 0.625, "250 K": 0.704, "300 K": 0.766, "400 K": 0.856, "500 K": 0.917, "600 K": 0.959}}, "minimum_thermal_conductivity": {"method": "Cahill and Pohl's formula, for comparison, with the speeds of sound from Voigt's averages of VASP's r²SCAN+rVV10 elastic constants. For those a learned potential proposed how the ions follow a strain.", "known_error": "For about 75 oxides and nitrides, the value at 300 K was a median 1.0 times the measured one, and 0.7 to 1.6 for eight in ten. Such cells' Young's moduli average about a fifth under the measured ones, so the speeds are probably a tenth low.", "longitudinal_and_transverse_speeds_km_per_s": [4.93, 2.93], "at_300_k_w_per_m_k": 0.95, "at_high_temperature_w_per_m_k": 1.1}, "thermodynamics": {"method": "Our harmonic sums over the same r²SCAN+rVV10 modes of our DFT code, at constant volume.", "known_error": "They weren't checked against measurements. They leave out anharmonicity, expansion, the glass transition and the configurational entropy.", "heat_capacity_j_per_g_k": {"100 K": 0.298, "150 K": 0.452, "200 K": 0.587, "250 K": 0.704, "300 K": 0.806, "400 K": 0.967, "500 K": 1.08, "600 K": 1.17}, "vibrational_entropy_at_300_k_j_per_k_and_mole_of_atoms": 13.8, "zero_point_energy_mev_per_atom": 115.0}, "vibrations": {"method": "Our sums over the same harmonic r²SCAN+rVV10 modes and Allen–Feldman diffusivities of our DFT code, with the cells pooled. A participation ratio is 1 where all atoms share a mode's energy equally.", "known_error": "They weren't checked against measurements. In four cells of various glasses, VASP's wavenumbers agreed within about 5 cm⁻¹ (root mean square). So small a cell describes the lowest band poorly, and overstates a localised mode's participation ratio.", "columns": ["per cent of the modes", "their mean diffusivity in mm²/s", "per cent of the conductivity at 300 K", "their mean participation ratio at Γ", "per cent of the infrared intensity at Γ, by the Born charges of every cell"], "by_wavenumber_per_cm": {"0 to 100": [7.3, 0.739, 21.5, 0.44, 0.0], "100 to 200": [10.7, 0.59, 24.3, 0.41, 0.3], "200 to 300": [10.0, 0.507, 18.0, 0.4, 0.7], "300 to 400": [10.3, 0.423, 13.9, 0.42, 2.3], "400 to 500": [9.6, 0.326, 8.7, 0.43, 5.2], "500 to 600": [6.3, 0.252, 3.8, 0.36, 3.0], "600 to 700": [7.9, 0.259, 3.8, 0.25, 3.7], "700 to 800": [5.8, 0.324, 2.8, 0.31, 3.1], "800 to 900": [5.0, 0.163, 1.0, 0.22, 5.1], "900 to 1000": [4.6, 0.103, 0.4, 0.16, 7.4], "1000 to 1100": [6.0, 0.155, 0.6, 0.15, 20.3], "1100 to 1200": [5.5, 0.204, 0.6, 0.17, 12.6], "1200 to 1300": [2.2, 0.157, 0.1, 0.09, 8.8], "1300 to 1400": [4.3, 0.238, 0.3, 0.12, 15.8], "1400 to 1500": [3.5, 0.301, 0.2, 0.13, 9.7], "1500 to 1600": [0.9, 0.169, 0.0, 0.06, 1.9], "1600 to 1700": [0.1, 0.001, 0.0, 0.03, 0.0]}}, "dielectric_response": {"method": "Perturbation theory in r²SCAN+rVV10 by our DFT code, on a shifted 2×2×2 mesh, with the ions' part from the harmonic modes at Γ. One soft mode can dominate that part in a cell, so these are medians over every cell.", "known_error": "These weren't themselves checked against measurements. In 356 oxide cells both constants were a median 2% above those of a method in VASP, whose static constant erred by about 25% against measured oxides. That one was 1.6 to 1.8 times too high for five of nine films with much La or Zr, and only 0.4 to 0.6 of the four highest measured constants, those of Nb₂O₅, SrTa₂O₆, LaLuO₃ and a bismuth borate.", "electronic_dielectric_constant": 2.21, "static_dielectric_constant": 3.99, "mean_born_charges_e": {"B": 2.24, "Li": 1.07, "O": -1.58, "Si": 3.22}}, "run_times": ["r²SCAN+rVV10 relaxation, perturbation theory with a field and Allen–Feldman sums in our DFT code, 6 runs (97 to 101 atoms): 311 to 427 s each on 16 vCPUs (AMD EPYC)."]}